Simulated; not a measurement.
{"property": "formation energy and charge levels of a defect in a 2D semiconductor or insulator", "host": "monolayer WS₂ (2H)", "formula": "WS2", "defect": "Co on a site of W", "symbol": "Co_W", "series": ["Atoms on a site of W, in monolayer WS₂, with what is put in changing", "Monolayers with Co on the site of a cation, with the host changing", "Co_W in monolayer WS₂, with the biaxial strain changing"], "method": "Plane-wave PAW DFT in our DFT code, on a free-standing monolayer that repeats only in its plane, with no symmetry and no vibrations. r²SCAN+rVV10 made 89 rough relaxations in a cell of 48 sites at one k-point, from different sites, remade bonds, random moves and net spins, and from the lowest neutral shapes among 120 relaxations in the learned potential PET-MAD and in another. r²SCAN+rVV10 relaxed the lowest few at each charge in the main cell of 108 sites at Γ, and HSE06, which has no dispersion here, relaxed the lowest few of those, and each charge's shape at the next. r²SCAN+rVV10 also tried HSE06's lowest. rev-vdW-DF2 relaxed only r²SCAN+rVV10's lowest, or failing that HSE06's. Each of these three functionals has its own lattice, which is held. Forces were brought under 0.025 eV/Å. The charges from −2 to +2 were tried. The screened hybrid is a single point on HSE06's structure. It is r²SCAN with a share of exact exchange that follows the sheet's calculated screening, from 7% at short range to 100% at long range. Spin–orbit coupling is only in the values that name it, which are single points with any moment along the normal. Each listed charge's lowest state in the main cell was tested by our DFT code's search for lower electronic states. A charged cell is corrected to a lone defect by our own form of the dielectric-slab correction (after Komsa and others, Phys. Rev. X 4, 031044), with r²SCAN+rVV10's static polarisabilities and the far atoms' potentials.", "lab_check_and_known_error": "This kind missed its lab check for levels, sites and ionisation energies, and passed it for the type of doping. The levels were measured by tunnelling in Mo and W dichalcogenides on substrates, while these sheets are free, and are themselves uncertain by 0.1 to 0.35 eV. With spin–orbit shifts added, HSE06's one-electron levels missed 21 measured depths by 0.30 eV on average (14% of the gap, against a mark of 10%), mostly by being shallower, and ordered 87% of clearly different pairs rightly. Its charge transition levels missed 12 by 0.29 eV (15%), the screened hybrid's by 0.27 (14%), and both ordered only 55% rightly. HSE06 had the measured type of doping in 24 of 26 cases, and the site, shape or spin in 10 of 14, some of them measured on thicker crystals, and two hosts' ionisation energies missed by 3% on average. Before doubtful measurements were set aside those were 25 of 29, 10 of 15 and, for three hosts, 6%. No formation energy was checked against a measurement. In r²SCAN+rVV10, and mostly in Mo and W dichalcogenides, a cell about twice as large moved formation energies and levels by 0.02 eV on average (under 1% of the mean energy or gap), though a shallow carrier's can move by 0.2. In that functional VASP repeated 49 formation energies to 0.02 eV on average (0.7% of their mean size), and 99 levels to under 0.01 eV (0.3% of the gap). In 59 cases from across this kind, a search with three times the starts found an HSE06 state that was over 0.1 eV lower (4% of a typical gap) at 10 of 195 charges, by up to 0.85 eV, though at none in a Mo or W dichalcogenide.", "definitions": "A defect counts as named while its guests stay near their sites and no other atom leaves its own by most of a bond. Other defects of the same atoms, such as swaps, weren't searched in full. Charge transition levels are thermodynamic, between the lowest shapes and spins found at each charge, and include the weakly screened energy of charging a sheet in vacuum. Of the band gaps, only the screened hybrid's and G₀W₀'s have that energy too, so a level just beyond another method's edge (a negative depth) can be inside a free sheet's gap. The screened hybrid's depths can be a few tenths of an eV too large, as its gap is mostly wider than G₀W₀'s and lacks spin–orbit coupling. A substrate or a dielectric would narrow the gap, and make donors and acceptors shallower. A carrier spreads over the cell if its mean weight on the outer half of the atoms is over 60% of that on all. A charge that is only such a carrier isn't counted, and a method that doesn't hold a charge has no value for its levels. A defect that is positive at mid-gap acts as a donor, and one that is negative as an acceptor, while a neutral one may still be a deep trap. There two charges are given where a level lies within 0.1 eV, and a neutral defect's spread carrier counts as given up. The screening length is 2π times the in-plane polarisability. One-electron levels are Kohn–Sham eigenvalues above that method's valence band, aligned by the far atoms with no charge correction. They're among the ten bands on either side of the last filled one, less those that spread over the cell. Without spin or spin–orbit coupling each holds two electrons. HSE06's solid reservoirs have r²SCAN+rVV10's cells, which are scaled to its own minimum unless they hold layers, chains or molecules. In a limit that is rich in one of the host's elements, the monolayer sets the other's, and no further compound is considered. A method in which the monolayer is unstable against its elements has no such limits. Heights count from the bent sheet, and nearest atoms are in Å from the defect's middle, with z along the normal. Moments are Hirshfeld's. A small v is a vacancy.", "notes": ["The functionals differ over magnetic metals, and HSE06 suits them least, so formation energies from metallic Co are less sure, though the levels don't rest on that. In HSE06, r²SCAN+rVV10 and rev-vdW-DF2 that metal has 2.0, 1.7 and 1.6 μB, and a cohesion of 3.2, 4.9 and 5.2 eV an atom.", "Co_W(+1) ended with other moments in rev-vdW-DF2 than it started with.", "In HSE06 the level to the charge +2 lies well inside the valence band, and isn't listed."], "host_values": {"lattice_constants_Å": {"HSE06": [3.159], "r²SCAN+rVV10": [3.17], "rev-vdW-DF2": [3.173]}, "bonds_in_HSE06_Å": {"W–S": [2.4]}, "band_gap_eV": {"HSE06": 2.36, "screened hybrid": 2.93, "r²SCAN+rVV10": 1.97, "rev-vdW-DF2": 1.86, "r²SCAN+rVV10 with spin–orbit coupling": 1.71, "G₀W₀ from r²SCAN, on HSE06's structure": 2.7}, "valence_band_from_the_vacuum_eV": {"HSE06": -6.11, "screened hybrid": -6.43, "r²SCAN+rVV10": -5.95, "rev-vdW-DF2": -5.93, "r²SCAN+rVV10 with spin–orbit coupling": -5.72}, "static_screening_length_in_r²SCAN+rVV10_Å": 37.7, "formation_energy_eV_per_formula_unit": {"HSE06": -2.74, "r²SCAN+rVV10": -2.55, "rev-vdW-DF2": -2.49}}, "formation_energy_when_neutral_eV": {"from hcp Co and bcc W": {"HSE06": 4.09, "r²SCAN+rVV10": 3.9, "rev-vdW-DF2": 3.94}, "on the two limits": "They are lower bounds, since a guest's own compounds with the host's elements may form first, which can raise them by several eV.", "W-rich, with Co from hcp Co": {"HSE06": 4.09, "r²SCAN+rVV10": 3.9, "rev-vdW-DF2": 3.94}, "S-rich, with Co from hcp Co": {"HSE06": 1.34, "r²SCAN+rVV10": 1.35, "rev-vdW-DF2": 1.45}}, "charge_with_the_Fermi_level_at_mid_gap": {"HSE06": "0", "screened hybrid": "0", "r²SCAN+rVV10": "0", "rev-vdW-DF2": "0"}, "charges_stable_within_the_gap": {"HSE06": [1, 0, -1], "screened hybrid": [1, 0, -1, -2]}, "charge_transition_levels": [{"transition": "(+1/0)", "from_the_vacuum_eV": {"HSE06": -5.74, "screened hybrid": -5.73, "r²SCAN+rVV10": -5.69, "rev-vdW-DF2": -5.65, "r²SCAN+rVV10 with spin–orbit coupling": -5.68}, "above_the_valence_band_eV": {"HSE06": 0.37, "screened hybrid": 0.7, "r²SCAN+rVV10": 0.26, "rev-vdW-DF2": 0.28, "r²SCAN+rVV10 with spin–orbit coupling": 0.04}, "below_the_conduction_band_eV": {"HSE06": 1.99, "screened hybrid": 2.23, "r²SCAN+rVV10": 1.71, "rev-vdW-DF2": 1.59, "r²SCAN+rVV10 with spin–orbit coupling": 1.67}}, {"transition": "(0/-1)", "from_the_vacuum_eV": {"HSE06": -4.71, "screened hybrid": -4.71, "r²SCAN+rVV10": -4.68, "rev-vdW-DF2": -4.64, "r²SCAN+rVV10 with spin–orbit coupling": -4.66}, "above_the_valence_band_eV": {"HSE06": 1.4, "screened hybrid": 1.72, "r²SCAN+rVV10": 1.27, "rev-vdW-DF2": 1.29, "r²SCAN+rVV10 with spin–orbit coupling": 1.06}, "below_the_conduction_band_eV": {"HSE06": 0.96, "screened hybrid": 1.21, "r²SCAN+rVV10": 0.7, "rev-vdW-DF2": 0.58, "r²SCAN+rVV10 with spin–orbit coupling": 0.65}}, {"transition": "(-1/-2)", "from_the_vacuum_eV": {"HSE06": -3.69, "screened hybrid": -3.69, "r²SCAN+rVV10": -3.67, "rev-vdW-DF2": -3.65, "r²SCAN+rVV10 with spin–orbit coupling": -3.66}, "above_the_valence_band_eV": {"HSE06": 2.43, "screened hybrid": 2.75, "r²SCAN+rVV10": 2.28, "rev-vdW-DF2": 2.28, "r²SCAN+rVV10 with spin–orbit coupling": 2.06}, "below_the_conduction_band_eV": {"HSE06": -0.06, "screened hybrid": 0.18, "r²SCAN+rVV10": -0.31, "rev-vdW-DF2": -0.42, "r²SCAN+rVV10 with spin–orbit coupling": -0.35}}], "agreement_of_the_methods": "HSE06, r²SCAN+rVV10 and rev-vdW-DF2 agree on the sign of the formation energy from the elements, and span 0.19 eV, or 5% of the largest. HSE06, screened hybrid, r²SCAN+rVV10 and rev-vdW-DF2 agree on its charge at mid-gap. From the vacuum, the 4 functionals' (+1/0) levels span 0.09 eV, or 4% of HSE06's gap. From the vacuum, the 4 functionals' (0/-1) levels span 0.07 eV, or 3% of HSE06's gap. From the vacuum, the 4 functionals' (-1/-2) levels span 0.04 eV, or 2% of HSE06's gap.", "states": [{"charge": 1, "method": "HSE06", "net_spin_μB": 2, "structure": "One Co lies on a site of W, with 6 S at 2.42 (×4) and 2.44 (×2) Å and 6 W at 3.19 (×5) and 3.20 Å.", "largest_moments_μB": ["Co 2.29", "W -0.18", "W -0.15", "W -0.14", "S 0.10", "S 0.10", "W -0.10"], "Bader_charges_e": ["Co +0.85"], "one_electron_levels_in_the_gap_eV": {"HSE06": ["0.99 (×2): up, empty, 57% on W, 38% on S, 5% on Co", "1.37: up, empty, 59% on W, 35% on S, 5% on Co", "1.29: down, empty, 45% on W, 35% on S, 20% on Co", "1.33: down, empty, 51% on W, 34% on S, 15% on Co", "2.25: down, empty, 45% on Co, 31% on W, 24% on S"], "r²SCAN+rVV10 with spin–orbit coupling": ["0.40: empty", "0.55: empty", "0.72: empty", "0.83: empty", "0.88: empty", "1.00: empty"]}, "charge_correction_eV": 0.75, "nearest_atoms": ["Co 0.00 0.00 0.00", "S -1.61 -0.93 1.54", "S -1.61 -0.93 -1.54", "S 1.62 -0.94 1.55", "S 1.62 -0.94 -1.55", "S 0.00 1.88 1.55", "S 0.00 1.88 -1.55", "W -3.18 -0.05 0.00", "W -1.61 -2.74 0.00", "W 3.18 -0.06 0.00", "W 1.62 -2.75 0.00", "W 1.55 2.79 0.00", "W -1.57 2.79 0.00"], "next_states_found": [{"higher_by_eV": {"HSE06": 0.33}, "net_spin_μB": 2, "structure": "One Co lies 0.22 Å sideways from a site of W, with 6 S at 2.28 (×4) and 2.54 (×2) Å and 6 W at 2.99, 3.05, 3.10, 3.30 (×2) and 3.43 Å."}, {"higher_by_eV": {"HSE06": 0.39}, "net_spin_μB": 0, "structure": "One Co lies 0.27 Å along the normal and 0.37 Å sideways from a site of W, with 5 S at 2.19 (×2), 2.28 (×2) and 2.32 Å and 4 W at 2.88 (×2) and 3.18 (×2) Å. From it, that site's other neighbours are 1 S at 3.25 Å."}]}, {"charge": 0, "method": "HSE06", "net_spin_μB": 3, "structure": "One Co lies 0.10 Å sideways from a site of W, with 6 S at 2.39 (×2) and 2.44 (×4) Å and 6 W at 3.10, 3.12, 3.16, 3.18 and 3.28 (×2) Å.", "largest_moments_μB": ["Co 2.37", "W 0.26", "W 0.24", "W -0.20", "W -0.17", "S 0.12", "S 0.12"], "Bader_charges_e": ["Co +0.88"], "one_electron_levels_in_the_gap_eV": {"HSE06": ["0.48: up, filled, 57% on W, 38% on S, 5% on Co", "1.24: up, empty, 55% on W, 40% on S, 5% on Co", "1.44: up, empty, 59% on W, 36% on S, 6% on Co", "1.61: down, empty, 43% on W, 33% on S, 24% on Co", "1.66: down, empty, 56% on W, 33% on S, 11% on Co"], "r²SCAN+rVV10 with spin–orbit coupling": ["0.08 (×2): filled", "0.35: filled", "0.72: empty", "0.83: empty", "1.10: empty", "1.19: empty", "1.31: empty"]}, "nearest_atoms": ["Co 0.00 0.00 0.00", "S 1.69 -0.86 1.53", "S -1.57 -0.91 -1.56", "S 1.69 -0.86 -1.53", "S -1.57 -0.91 1.56", "S 0.10 1.89 1.54", "S 0.10 1.89 -1.54", "W -3.10 -0.01 0.00", "W -1.54 -2.71 0.00", "W -1.45 2.81 0.00", "W 1.71 -2.68 0.00", "W 3.28 0.04 0.00", "W 1.69 2.81 0.00"], "next_states_found": [{"higher_by_eV": {"HSE06": 0.18}, "net_spin_μB": 1, "structure": "One Co lies 0.17 Å sideways from a site of W, with 6 S at 2.36 (×2) and 2.47 (×4) Å and 6 W at 3.06 (×2), 3.17 (×2) and 3.36 (×2) Å. Its moments are opposed (a broken-symmetry state), so this isn't a true gap between multiplets."}, {"higher_by_eV": {"HSE06": 0.36}, "net_spin_μB": 3, "structure": "One Co lies 0.24 Å sideways from a site of W, with 6 S at 2.27 (×4) and 2.54 (×2) Å and 6 W at 2.98 (×2), 3.22 (×2) and 3.40 (×2) Å."}]}, {"charge": -1, "method": "HSE06", "net_spin_μB": 4, "structure": "One Co lies 0.07 Å sideways from a site of W, with 6 S at 2.42 Å and 6 W at 3.12 (×2) and 3.22 (×4) Å.", "largest_moments_μB": ["Co 2.47", "W 0.25", "W 0.24", "S 0.18", "S 0.18", "S 0.11", "S 0.11"], "Bader_charges_e": ["Co +0.92"], "one_electron_levels_in_the_gap_eV": {"HSE06": ["0.12 (×2): up, filled, 82% on S, 12% on Co, 5% on W", "0.67: up, filled, 56% on W, 39% on S", "0.80: up, filled, 57% on W, 38% on S, 5% on Co", "1.54: up, empty, 56% on W, 38% on S, 6% on Co", "0.30: down, filled, 55% on W, 28% on S, 17% on Co", "1.86: down, empty, 57% on W, 31% on S, 12% on Co", "2.01: down, empty, 37% on S, 37% on W, 26% on Co"], "r²SCAN+rVV10 with spin–orbit coupling": ["0.27 (×2): filled", "0.53: filled", "0.68: filled", "0.96: empty", "1.35: empty", "1.50: empty", "1.62: empty"]}, "charge_correction_eV": 0.81, "nearest_atoms": ["Co 0.00 0.00 0.00", "S 1.63 -0.94 1.53", "S 1.63 -0.94 -1.54", "S 0.08 1.85 1.54", "S 0.08 1.86 -1.54", "S -1.57 -1.00 -1.55", "S -1.57 -1.00 1.54", "W -1.46 2.75 0.00", "W -3.11 -0.11 0.00", "W 1.64 -2.78 0.00", "W 3.22 -0.03 0.00", "W 1.67 2.75 0.00", "W -1.55 -2.83 0.00"], "next_states_found": [{"higher_by_eV": {"HSE06": 0.21}, "net_spin_μB": 2, "structure": "One Co lies 0.14 Å sideways from a site of W, with 6 S at 2.37 (×2) and 2.47 (×4) Å and 6 W at 3.05, 3.13 (×2), 3.22 and 3.33 (×2) Å. Its moments are opposed (a broken-symmetry state), so this isn't a true gap between multiplets."}, {"higher_by_eV": {"HSE06": 0.41}, "net_spin_μB": 4, "structure": "One Co lies 0.16 Å sideways from a site of W, with 6 S at 2.27 (×4) and 2.53 (×2) Å and 6 W at 3.06 (×2), 3.19 (×2) and 3.35 (×2) Å."}]}, {"charge": -2, "method": "HSE06", "net_spin_μB": 5, "structure": "One Co lies on a site of W, with 6 S at 2.41 Å and 6 W at 3.19 Å.", "largest_moments_μB": ["Co 2.58", "W 0.26", "W 0.26", "W 0.17", "W 0.17", "S 0.16", "S 0.16"], "Bader_charges_e": ["Co +0.96"], "one_electron_levels_in_the_gap_eV": {"HSE06": ["0.37 (×2): up, filled, 82% on S, 14% on Co, 5% on W", "0.88 (×2): up, filled, 54% on W, 42% on S, 5% on Co", "1.11: up, filled, 59% on W, 35% on S, 6% on Co", "0.51: down, filled, 52% on W, 29% on S, 19% on Co", "2.10: down, empty, 61% on W, 29% on S, 11% on Co", "2.27: down, empty, 39% on W, 37% on S, 24% on Co"], "r²SCAN+rVV10 with spin–orbit coupling": ["0.23: filled", "0.50 (×2): filled", "0.68: filled", "0.83: filled", "0.91: filled", "1.58: empty"]}, "charge_correction_eV": 3.21, "nearest_atoms": ["Co 0.00 0.00 0.00", "S 1.60 -0.92 1.54", "S 1.60 -0.92 -1.54", "S -1.60 -0.92 1.54", "S -1.60 -0.92 -1.54", "S 0.00 1.87 1.54", "S 0.00 1.87 -1.54", "W 1.59 -2.76 0.00", "W -1.59 -2.76 0.00", "W 3.19 -0.03 0.00", "W -3.19 -0.03 0.00", "W 1.58 2.78 0.00", "W -1.58 2.78 0.00"]}], "lowest_neutral_shapes_of_the_search": [{"method": "r²SCAN+rVV10, roughly, in the small cell", "above_the_lowest_eV": 0.0, "net_spin_μB": 3, "structure": "One Co lies 0.09 Å sideways from a site of W, with 6 S at 2.40 (×2) and 2.42 (×4) Å and 6 W at 3.12 (×2), 3.17 (×2) and 3.26 (×2) Å."}, {"method": "r²SCAN+rVV10, roughly, in the small cell", "above_the_lowest_eV": 0.09, "net_spin_μB": 1, "structure": "One Co lies 0.26 Å along the normal and 0.44 Å sideways from a site of W, with 5 S at 2.18, 2.21, 2.23, 2.28 and 2.32 Å and 4 W at 2.81, 2.88, 3.11 and 3.33 Å. From it, that site's other neighbours are 1 S at 3.23 Å."}], "run_times": ["r²SCAN+rVV10 single point in our DFT code (48 atoms): 13 s on 4 vCPUs (AMD EPYC).", "r²SCAN+rVV10 rough relaxations of the search, up to eight in turn, in our DFT code, 21 runs (48 atoms): 41 to 1,112 s each on 4 vCPUs (AMD EPYC, Intel Xeon).", "relaxations with a learned potential, and not DFT (48 atoms): 10 s on one shared H100.", "relaxations with the learned potential PET-MAD, and not DFT (48 atoms): 84 s on 16 vCPUs (Intel Xeon).", "r²SCAN+rVV10 single point in our DFT code, 7 runs (108 atoms): 25 to 113 s each on 16 vCPUs (AMD EPYC).", "r²SCAN+rVV10 relaxation in our DFT code, 15 runs (108 atoms): 48 to 165 s each on 16 vCPUs (AMD EPYC).", "HSE06 single point in our DFT code (108 atoms): 15 s on one H200.", "HSE06 relaxation in our DFT code, 12 runs (108 atoms): 13 to 28 s each on one H200.", "HSE06 relaxation in our DFT code, 2 runs (108 atoms): 22 to 26 s each on one H100.", "HSE06 search for a lower electronic state in our DFT code, 2 runs (108 atoms): 33 to 59 s each on one H200.", "r²SCAN+rVV10 search for a lower electronic state in our DFT code, 6 runs (108 atoms): 283 to 347 s each on 16 vCPUs (AMD EPYC).", "screened hybrid single point in our DFT code (108 atoms): 26 s on one H100.", "screened hybrid single point with a search for a lower electronic state in our DFT code, 2 runs (108 atoms): 91 to 102 s each on one H200.", "rev-vdW-DF2 single point in our DFT code (108 atoms): 19 s on 16 vCPUs (AMD EPYC).", "rev-vdW-DF2 relaxation with a search for a lower electronic state in our DFT code, 5 runs (108 atoms): 124 to 226 s each on 16 vCPUs (AMD EPYC).", "r²SCAN+rVV10 spin–orbit single point in our DFT code (108 atoms): 12 s on one H200.", "r²SCAN+rVV10 spin–orbit single point with a search for a lower electronic state in our DFT code, 4 runs (108 atoms): 27 to 30 s each on one H200.", "screened hybrid single point with a search for a lower electronic state in our DFT code, 3 runs (108 atoms): 110 to 118 s each on one H100.", "HSE06 search for a lower electronic state in our DFT code, 3 runs (108 atoms): 48 to 50 s each on one H100.", "r²SCAN+rVV10 spin–orbit single point with a search for a lower electronic state in our DFT code (108 atoms): 31 s on one H100."]}